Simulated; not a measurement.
{"formula": "NiV2O6", "space_group": "Amm2", "property": "electric field gradients and quadrupole couplings", "method": {"name": "r²SCAN+U (U = 2.4 eV on Ni and 1 eV on V)", "program": "our DFT code", "known_error": "In our tests on 74 crystals, none a known magnet or with a U, 83 quadrupole couplings lay typically 10% from the measured ones, but small ones can be far off, and in four salts with nearly degenerate d orbitals Fe's Mössbauer splittings were mostly 1.6 to 3 times too large."}, "notes": ["The gradients are for atoms at rest. Vzz is the tensor's principal value of largest size. A coupling is the size of eQVzz/h, for the isotope's tabulated quadrupole moment Q (Stone, IAEA, INDC(NDS)-0833, 2021). A site's number counts its element's sites in the structure's order.", "The gradient at Ni is less sure than the known error says. In our repeats of gradients over 0.3 × 10²¹ V/m² that passed our other checks, our DFT code's and VASP's sizes differed by over a quarter at 17 of 48 sites of Ni and 12 of 44 of Ir, against 4% of all others.", "The gradients are those of the magnetic state, whose order, uneven filling of the orbitals or slight distortion can give a site a gradient or an asymmetry that the structure's symmetry forbids. Where it makes a site's atoms differ, the largest is given. An NQR line leaves out the hyperfine field of that order, which would split it.", "The remaining notes are on the crystal's structure and ground state.", "In our tests on oxides of divalent Mn or Ni, the gap in r²SCAN with a U was mostly too narrow, by up to 1.8 eV.", "r²SCAN+U can choose the wrong magnetic order, or give one to a crystal that really has none."], "caution": "The crystal's structure or ground state is in some doubt; see the notes after the results.", "structure": {"cell": {"a": 5.146, "b": 5.434, "c": 9.304}, "sites": [["Ni", "2a", 0, 0, 0], ["V", "2a", 0, 0, 0.384], ["V", "2b", 0.5, 0, 0.5135], ["O", "2a", 0, 0, 0.2083], ["O", "2b", 0.5, 0, 0.6821], ["O", "8f", 0.2428, 0.2218, 0.4513]], "relaxed_in": "r²SCAN+U (U = 2.4 eV on Ni and 1 eV on V)", "starting_structure": "a calculated one from the Alexandria database"}, "values": {"sites": {"Ni": {"Vzz_1e21_V_per_m2": 5.21, "asymmetry": 0.08, "isotope": "61Ni", "quadrupole_coupling_size_MHz": 20.4, "highest_NQR_line_MHz": 10.2}, "V1": {"Vzz_1e21_V_per_m2": -1.45, "asymmetry": 0.31, "Vzz_axis": "along c (towards a neighbouring O)", "isotope": "51V", "quadrupole_coupling_size_MHz": 1.82, "highest_NQR_line_MHz": 0.386}, "V2": {"Vzz_1e21_V_per_m2": -1.31, "asymmetry": 0.73, "Vzz_axis": "along c (towards a neighbouring O)", "isotope": "51V", "quadrupole_coupling_size_MHz": 1.64, "highest_NQR_line_MHz": 0.332}, "O1": {"Vzz_1e21_V_per_m2": 3.77, "asymmetry": 0.22, "isotope": "17O", "quadrupole_coupling_size_MHz": 2.33, "highest_NQR_line_MHz": 0.694}, "O2": {"Vzz_1e21_V_per_m2": -0.59, "asymmetry": 0.2, "isotope": "17O", "quadrupole_coupling_size_MHz": 0.365, "highest_NQR_line_MHz": 0.109}, "O3": {"Vzz_1e21_V_per_m2": -5.63, "asymmetry": 0.32, "isotope": "17O", "quadrupole_coupling_size_MHz": 3.49, "highest_NQR_line_MHz": 1.03}}}, "ground_state": {"method": "r²SCAN+U", "program": "our DFT code", "energy_above_hull_meV_per_atom": 99, "magnetic_order": "antiferromagnetic"}, "notes_on_the_results": {"notes": ["By Löwdin's projections, V1's d orbitals hold 3.19 electrons, and dxy + dx²−y² − (dxz + dyz)/2 − dz² is −0.34, with z along the axis of Vzz; V2's d orbitals hold 3.20 electrons, and dxy + dx²−y² − (dxz + dyz)/2 − dz² is −0.44, with z along the axis of Vzz. These counts move charge from anions to cations, so they compare only between sites with like neighbours, and to about 0.03 electron. A positive imbalance makes Vzz more positive, but uneven p orbitals, which aren't counted, often outweigh it.", "The remaining notes are on the crystal's structure and ground state.", "Another structure of this formula, a measured one (COD 2002496) in space group P-1, lies 99 meV per atom below the crystal."]}, "run_times": {"this_property": ["Our DFT code, r²SCAN+U single point with electric field gradients (18 atoms, 144 k-points, spin-polarised): 28 s on 16 vCPUs (AMD EPYC).", "Our DFT code, r²SCAN+U single point (18 atoms, 144 k-points, spin-polarised): 38 s on 16 vCPUs (AMD EPYC).", "Together these used 18 vCPU-minutes."]}}